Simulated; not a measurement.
{"guest": "Rh", "face": "CoSi₂(111)", "about": "Rh in place of Co, from the face inwards. That bears on whether it gathers at the face of a growing film of CoSi2, or is buried in it. The face was cut from the crystal with a = 5.35 Å, with Si outermost. ", "method": "Plane-wave PAW DFT in VASP 6.6.1, with its usual datasets at 450 eV. rev-vdW-DF2 made the structures, from the proposals of the learned potential PET-MAD. RPBE, BEEF-vdW and r²SCAN+rVV10 are single points on those, with all lengths scaled to each one's own lattice. The face is an ideal one, in a small cell with no other defect, and energies are electronic unless they say otherwise. The slab is Co16Si32, 10.7 Å thick with its lowest 12 atoms held, in a cell of 0.50 nm² by 24.3 Å. Its k-mesh is 3×3 for structures and 5×5 for energies, which are extrapolated from a Gaussian smearing of 0.2 eV, and have a dipole correction. The slab's runs have no spin, and each state was tested for a magnet from one start in rev-vdW-DF2. Against rev-vdW-DF2's, lengths are +0.7% in RPBE, +0.2% in BEEF-vdW, -0.7% in r²SCAN+rVV10. The guest is counted from solid Rh, and the atom that it replaces from ferromagnetic solid Co, which needn't be in equilibrium with this compound.", "search": "One Co atom was replaced in each of 2 of its planes. At each site, PET-MAD relaxed 32 starts up to 1.5 Å off the site, and DFT the lowest one or two that stayed within 2.4 Å of it and left the other atoms on theirs. Any structure in which whole planes of the film had slid was set aside, even if lower, since these values are for the unfaulted film. The guest may be lower between the atoms, on top of the face, or where a neighbour has filled the site, none of which is sought here, and nor is any barrier.", "known_errors": ["Our check against measurements, mostly quoted ones, had only lone atoms in pure metals, with no halogen and only two on a lattice site. It added the interstitials' zero-point energies. For the deepest H's energy against the enthalpy of solution in the bulk, in 14 cases (H), rev-vdW-DF2 was off by a mean 0.11 eV (24% of their mean size), and by 21% in the changes between them, which met our mark. The first figure is 42% in RPBE, 52% in BEEF-vdW and 23% in r²SCAN+rVV10. For the face's state against the deepest, beside the enthalpy of segregation, in 15 cases (C, S, Si and H), rev-vdW-DF2 was off by a mean 0.29 eV (23% of their mean size), and by 56% in the changes between them, which missed our mark. The first figure is 25% in RPBE, 25% in BEEF-vdW and 30% in r²SCAN+rVV10. Those on a lattice site were off by 0.70 eV (50%) and 0.75 eV (79%), against measurements that we had marked beforehand as weak.", "In random samples, the differences between a case's states and tops moved by a mean 0.01 eV (1% of their mean size) and at most 0.10 eV, in 174 cases, with two more k-points each way in rev-vdW-DF2. Lone atoms' formation energies then moved by a mean 0.01 eV (1% of their mean size) and at most 0.14 eV, in 171 cases. The Bader charges' grid wasn't tested.", "Our DFT code, a second code with its own datasets, differed on the energies between states and tops by a mean 0.02 eV (1% of their mean size) and at most 0.14 eV, in 122 cases, and in r²SCAN+rVV10 by a mean 0.02 eV (1% of their mean size) and at most 0.15 eV, in 122 cases. It didn't repeat the formation energies.", "On lattice sites, a larger slab moved those differences in rev-vdW-DF2 by a mean 0.11 eV (13% of their mean size) and at most 0.53 eV, in 18 cases, and the formation energies by a mean 0.09 eV (5% of their mean size) and at most 0.59 eV, in 20 cases.", "Between the atoms, a larger slab moved those differences in rev-vdW-DF2 by a mean 0.08 eV (4% of their mean size) and at most 0.37 eV, in 9 cases, and the formation energies by a mean 0.05 eV (4% of their mean size) and at most 0.20 eV, in 9 cases.", "With three times the starts, on the same potential, 1 of 119 states and 1 of 15 tops were new or over 0.05 eV lower."], "sites": [{"site_under_the_outermost_atoms_Å": 0.7, "the_guest_lies": "in the site", "formation_energy_eV": {"rev-vdW-DF2": -0.31, "RPBE": -0.38, "BEEF-vdW": -0.32, "r²SCAN+rVV10": -0.56, "range": "0.25 eV, 64% of their mean size", "signs": "agree"}, "energy_over_that_at_3.8_Å_eV": {"rev-vdW-DF2": -0.37, "RPBE": -0.33, "BEEF-vdW": -0.38, "r²SCAN+rVV10": -0.4, "range": "0.07 eV, 19% of their mean size", "signs": "agree"}, "in_rev-vdW-DF2": {"move_off_the_site_Å": 0.18, "height_over_the_clean_face's_outermost_atoms_Å": -0.51, "nearest_neighbours_Å": {"Si": [2.41, 2.41, 2.41, 2.44, 2.44, 2.44, 2.46]}, "bader_charge_e": -1.34, "largest_move_of_a_film_atom_Å": 0.19, "it_and_its_neighbours_Å": "Rh 0.00 0.00 -0.51; Si 0.00 2.33 0.12; Si 2.01 -1.16 0.11; Si -2.01 -1.16 0.12; Si -1.94 1.12 -1.48; Si 0.00 -2.25 -1.48; Si 1.94 1.12 -1.48; Si 0.00 0.00 -2.97"}}, {"site_under_the_outermost_atoms_Å": 3.8, "the_guest_lies": "in the site", "formation_energy_eV": {"rev-vdW-DF2": 0.05, "RPBE": -0.05, "BEEF-vdW": 0.05, "r²SCAN+rVV10": -0.16, "range": "0.21 eV, of values near zero", "signs": "differ"}, "in_rev-vdW-DF2": {"move_off_the_site_Å": 0.03, "height_over_the_clean_face's_outermost_atoms_Å": -3.75, "nearest_neighbours_Å": {"Si": [2.42, 2.42, 2.42, 2.43, 2.43, 2.43, 2.44, 2.47]}, "bader_charge_e": -1.59, "largest_move_of_a_film_atom_Å": 0.18, "it_and_its_neighbours_Å": "Rh 0.00 0.00 -3.75; Si -1.98 1.14 -4.55; Si 1.98 1.14 -4.55; Si 0.00 -2.28 -4.55; Si 1.97 -1.14 -2.89; Si 0.00 2.28 -2.89; Si -1.97 -1.14 -2.89; Si 0.00 0.00 -6.19; Si 0.00 0.00 -1.28"}}], "run_times": ["rev-vdW-DF2 single points on a crystal at several volumes in VASP, 3 runs (1 to 3 atoms): 361 to 432 s each on 16 vCPUs (AMD EPYC).", "RPBE single points on a crystal at several volumes in VASP, 3 runs (1 to 3 atoms): 28 to 76 s each on 16 vCPUs (AMD EPYC, Intel Xeon).", "BEEF-vdW single points on a crystal at several volumes in VASP, 3 runs (1 to 3 atoms): 242 to 445 s each on 16 vCPUs (AMD EPYC, Intel Xeon).", "r²SCAN+rVV10 single points on a crystal at several volumes in VASP, 3 runs (1 to 3 atoms): 82 to 214 s each on 16 vCPUs (AMD EPYC).", "a search with the learned potential PET-MAD, 3 runs (48 atoms): 49 to 65 s each on 16 vCPUs (AMD EPYC).", "rev-vdW-DF2 relaxation of a slab in VASP, with the learned potential PET-MAD choosing the steps, 4 runs (48 atoms): 300 to 357 s each on 16 vCPUs (AMD EPYC, Intel Xeon).", "rev-vdW-DF2 single point on a slab in VASP, with Bader's charges by critic2, 3 runs (48 atoms): 309 to 617 s each on 16 vCPUs (AMD EPYC, Intel Xeon).", "RPBE, BEEF-vdW and r²SCAN+rVV10 single points on a slab in VASP, 3 runs (48 atoms): 1,630 to 2,552 s each on 16 vCPUs (AMD EPYC, Intel Xeon).", "rev-vdW-DF2 test for spin in VASP, 3 runs (48 atoms): 543 to 664 s each on 16 vCPUs (AMD EPYC, Intel Xeon)."]}